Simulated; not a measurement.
{"formula": "Ba2TaO3N", "space_group": "Cmcm", "property": "elastic stiffness", "method": {"name": "r²SCAN, from the stresses under strains of about 1% with the atoms relaxed, at 0 K", "program": "dft", "known_error": "In our tests of r²SCAN on semiconductors and insulators without moments, the bulk modulus was typically 6% from the measured one (167 crystals), and the shear modulus 4%, mostly too high (57)."}, "notes": ["The constants are the independent ones, in Voigt's notation, with x along a and y in the plane of a and b.", "The first three moduli are a polycrystal's, as Hill's means of Reuss's and Voigt's bounds, and they give the sound speeds and the Debye temperature. The hydrostatic bulk modulus is a single crystal's, in the limit of zero pressure. The minimum conductivity is Cahill's estimate of what vibrations alone would carry in the same solid fully disordered, at high temperature, and isn't the crystal's.", "An elastically stable crystal can still have unstable vibrations.", "The values leave out spin–orbit coupling.", "The remaining notes are on the crystal's structure and ground state.", "The gap in r²SCAN is typically 20 to 30% too narrow, by our tests."], "values": {"bulk_modulus_GPa": 117, "shear_modulus_GPa": 59.4, "young_modulus_GPa": 153, "poisson_ratio": 0.28, "elastically_stable": true, "elastic_constants_GPa": {"C11": 187, "C12": 71.1, "C13": 67.2, "C22": 226, "C23": 62.5, "C33": 246, "C44": 80.2, "C55": 40.3, "C66": 40.2}, "density_g_per_cm3": 7.54, "hydrostatic_bulk_modulus_GPa": 117, "bulk_modulus_bounds_GPa": [117, 118], "shear_modulus_bounds_GPa": [56.1, 62.7], "universal_anisotropy_index": 0.59, "bulk_over_shear_modulus": 1.97, "young_moduli_along_x_y_z_GPa": [154, 193, 215], "linear_compressibilities_along_x_y_z_per_TPa": [3.47, 2.66, 2.44], "longitudinal_sound_speed_km_per_s": 5.11, "transverse_sound_speed_km_per_s": 2.81, "mean_sound_speed_km_per_s": 3.13, "debye_temperature_K": 368, "minimum_lattice_thermal_conductivity_W_per_m_K": 0.93}, "structure": {"cell": {"a": 13.396, "b": 5.854, "c": 5.817}, "sites": [["Ba", "8g", 0.1454, 0.2383, 0.25], ["Ta", "4c", 0, 0.7306, 0.25], ["O", "4a", 0, 0, 0], ["O", "8g", 0.1504, 0.7615, 0.25], ["N", "4b", 0, 0.5, 0]], "relaxed_in": "r²SCAN", "starting_structure": "a calculated one from the Open Quantum Materials Database"}, "ground_state": {"method": "r²SCAN", "program": "dft", "energy_above_hull_meV_per_atom": 0, "magnetic_order": "none"}, "run_times": {"this_property": ["r²SCAN relaxation in a fixed cell for the elastic constants, 7 runs (14 atoms, 96 k-points): from 5 s (3 steps) to 18 s (5 steps) on 16 vCPUs (AMD EPYC), summing to 94 s."]}}